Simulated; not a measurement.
{"material": "In on GaSb(001)", "family": "semiconductors under one contact", "design": {"semiconductor": "GaSb", "face": "(001)", "contact": "In"}, "name": "In on GaSb(001)", "semiconductor": "GaSb", "semiconductor_face": "(001)", "contact": "In", "contact_structure": "body-centred tetragonal", "contact_space_group": "I4/mmm", "spin": "none, so any magnetic order is left out", "terminating_element": null, "segregated_element": null, "method": "Periodic cells of alternating semiconductor and contact, each with two interfaces and its own orientation of the contact, which takes the strain. The learned potential PET-MAD chose each cell's endings and arrangement. Our DFT code then relaxed all but the semiconductor's middle in r²SCAN (PAW, 480 eV). A barrier joins r²SCAN's Fermi level to the bulk's HSE06 band edges through the electrostatic potential in that middle, with spin–orbit coupling in the valence edge. It and the interface energy are means of the cell's two interfaces. The interface energy is against the bulk semiconductor and the strained contact, whose strain energy is the learned potential's, at the chemical potentials given, which are in the middle of any range that is left free, and against the pure element for any added atoms. That with no reservoir has each cell at the potentials that favour it least, of those that the two crystals allow. A relaxation has settled once its forces are under 0.12 eV/Å and the next step promises under 0.03 eV, or once they are under 0.35 eV/Å and two steps have gained under 0.03 eV.", "check_against_measurements": {"summary": "The calculated electron barriers were compared with 84 published values, for cleanly laid metals and a few silicides on 16 semiconductors, and their difference between two semiconductors under one contact was 0.42 eV off (root mean square), or 0.38 eV without two partly finished cases. Diamond, SiC, GaN and ZnO were then set aside, as their barriers had been 0.6 to 1.2 eV off in separate checks of changing the contact, and on the other eleven it was 0.30 eV off, against 0.58 eV for predicting none, with barriers that were 0.16 eV too low on average, and nearly 0.4 eV on ZnS, ZnTe and CdTe. The difference between two contacts on one III–V crystal was worse than predicting none, and so was that between two nitrides or other such compounds on Si or Ge. On Ge, counting a later comparison, six of the seven contacts that were calculated under 0.35 eV measure 0.49 to 0.60. The ordered alloys, InAs, GaSb, AlSb, AlP, BP, BAs, BeTe, CdSe, the polar faces of CdS, compound contacts on any of these but Si and Ge, hole barriers, interface energies and the effect of changing the face are unchecked.", "properties": {"electron barrier": {"bar": "missed, with an error in a change of 0.42 eV, against a bar of 0.40 and 1.50 for predicting no change, once two partly finished cases are counted", "least_change_taken_as_resolved": "0.45 eV"}}, "failed": {"a barrier's change between two contacts on one III–V crystal": "an error in a change of 0.22 eV, against a bar of 0.40 and 0.17 for predicting no change", "a barrier's change between two nitrides or other such compounds on Si or Ge": "an error in a change of 0.36 eV, against a bar of 0.40 and 0.26 for predicting no change"}}, "notes": ["every interface is clean and at 0 K; the search lets the outer 3 to 4 Å of each crystal mix, which for a reactive metal can take up most or all of the contact, as that may be only 11 Å thick", "the search is short and can miss the lowest arrangement, and the barriers have no image lowering or band bending", "the k-mesh is shifted to leave out the zone's centre, so states at a band's very edge aren't sampled; a negative barrier means that the Fermi level lies in the band, and its size is rough", "VASP supplied the band edges' small steps from the k-mesh to the true extrema, and the spin–orbit shift"], "caution": "Some of these results are doubtful; see the notes after them.", "electron_barrier_eV": 0.55, "hole_barrier_eV": -0.01, "hse06_band_gap_eV": 0.54, "interface_energy_J_per_m2": 0.28, "interface_energy_with_no_reservoir_J_per_m2": 0.41, "values_are": "means over the cells", "cells_without_a_result": 0, "barrier_standard_error_eV": 0.07, "barrier_standard_error_is": "from the 0.14 eV by which such a contact's cells usually scatter", "chemical_potentials_against_the_elements_eV": {"Ga": -0.23, "Sb": -0.23, "In": 0.0}, "cells": [{"contact_face": "(100)", "contact_strains_percent": [-0.3, -3.1], "area_angstrom2": 94.0, "formula": "Ga35In51Sb41", "electron_barrier_eV": 0.57, "hole_barrier_eV": -0.03, "interface_energy_J_per_m2": 0.25, "k_mesh": [4, 4, 1], "largest_force_eV_per_angstrom": 0.07, "relaxation_settled": true, "thickest_mixed_layer_angstrom": 1.6, "contact_atoms": 51, "contact_atoms_over_3.6_angstrom_from_the_semiconductors": 38, "structure_from_the_learned_potential": {"lattice_angstrom": [[4.336, 8.672, 0.0], [-8.672, 4.336, 0.0], [-4.14, 1.843, 39.147]], "species": ["In", "In", "In", "In", "In", "In", "In", "In", "In", "In", "In", "In", "In", "In", "Sb", "Sb", "Sb", "Sb", "Sb", "Ga", "Ga", "Ga", "Ga", "Ga", "Sb", "Sb", "Sb", "Sb", "Sb", "Ga", "Ga", "Ga", "Ga", "Ga", "Sb", "Sb", "Sb", "Sb", "Sb", "Ga", "Ga", "Ga", "Ga", "Ga", "Sb", "Sb", "Sb", "Sb", "Sb", "Ga", "Ga", "Ga", "Ga", "Ga", "Sb", "Sb", "Sb", "Sb", "Sb", "Ga", "Ga", "Ga", "Ga", "Ga", "Sb", "Sb", "Sb", "Sb", "Sb", "Ga", "Ga", "Ga", "Ga", "Ga", "Sb", "Sb", "Sb", "Sb", "Sb", "Ga", "Ga", "Ga", "Ga", "Ga", "Sb", "Sb", "Sb", "Sb", "Sb", "In", "In", "In", "In", "In", "In", "Sb", "In", "In", "In", "In", "In", "In", "In", "In", "In", "In", "In", "In", "In", "In", "In", "In", "In", "In", "In", "In", "In", "In", "In", "In", "In", "In", "In", "In", "In", "In", "In"], "cartesian_positions_angstrom": [[3.048, 7.721, -15.347], [-2.565, 5.626, -14.713], [-1.298, 9.172, -14.514], [1.033, 3.921, -13.812], [-4.4, 3.358, -14.358], [-1.157, 1.795, -13.959], [-7.092, 4.766, -13.951], [-0.189, 6.733, -13.168], [-3.982, 10.645, -13.263], [-5.771, 6.498, -11.834], [2.276, 6.529, -11.724], [-2.796, 6.505, -11.697], [-2.838, 2.206, -11.704], [-1.496, 10.878, -11.678], [2.134, 8.716, -9.964], [-6.442, 4.396, -9.973], [-6.48, 8.619, -10.018], [-2.166, 8.684, -9.976], [-2.212, 4.333, -9.965], [-8.666, 4.378, -8.49], [0.009, 4.302, -8.498], [-4.34, 8.724, -8.451], [-0.014, 8.609, -8.427], [-4.329, 4.348, -8.388], [-0.007, 10.814, -6.896], [-4.33, 6.542, -6.89], [-4.338, 10.883, -6.912], [0.003, 2.171, -6.903], [0.003, 6.454, -6.902], [2.168, 6.504, -5.366], [-2.168, 2.168, -5.366], [-2.168, 6.504, -5.366], [-2.168, 10.84, -5.366], [-6.504, 6.504, -5.366], [2.168, 8.672, -3.833], [-2.168, 4.336, -3.833], [-2.168, 8.672, -3.833], [-6.504, 4.336, -3.833], [-6.504, 8.672, -3.833], [-4.336, 8.672, -2.3], [0.0, 0.0, -2.3], [0.0, 4.336, -2.3], [0.0, 8.672, -2.3], [-4.336, 4.336, -2.3], [-4.336, 10.84, -0.766], [0.0, 2.168, -0.766], [0.0, 6.504, -0.766], [0.0, 10.84, -0.766], [-4.336, 6.504, -0.766], [-2.168, 6.504, 0.766], [-2.168, 10.84, 0.766], [-6.504, 6.504, 0.766], [2.168, 6.504, 0.766], [-2.168, 2.168, 0.766], [-2.168, 8.672, 2.3], [-6.504, 4.336, 2.3], [-6.504, 8.672, 2.3], [2.168, 8.672, 2.3], [-2.168, 4.336, 2.3], [0.0, 4.336, 3.833], [0.0, 8.672, 3.833], [-4.336, 4.336, 3.833], [-4.336, 8.672, 3.833], [0.0, 0.0, 3.833], [0.0, 6.504, 5.366], [0.0, 10.84, 5.366], [-4.336, 6.504, 5.366], [-4.336, 10.84, 5.366], [0.0, 2.168, 5.366], [-6.505, 6.485, 6.914], [2.163, 6.5, 6.902], [-2.168, 2.181, 6.893], [-2.162, 6.506, 6.906], [-2.17, 10.841, 6.919], [2.142, 8.685, 8.406], [-6.516, 8.665, 8.437], [-2.123, 4.338, 8.435], [-2.183, 8.663, 8.456], [-6.505, 4.327, 8.468], [-0.002, 8.67, 9.985], [-4.276, 4.352, 9.964], [-4.397, 13.024, 9.969], [0.023, 4.302, 10.038], [-4.364, 8.66, 9.994], [-4.292, 2.192, 11.49], [0.073, 6.509, 11.52], [0.013, 2.115, 11.574], [-4.434, 6.489, 11.518], [-4.393, 10.854, 11.484], [-2.181, 11.466, 13.111], [-2.181, 6.69, 13.162], [-2.175, 2.102, 13.369], [-6.511, 5.702, 13.355], [2.195, 6.389, 13.4], [-6.714, 8.221, 14.886], [-2.152, 9.095, 14.716], [-2.253, 4.513, 15.017], [-0.329, 2.304, 16.184], [0.068, 6.112, 16.164], [-4.731, 5.977, 16.088], [2.287, 8.534, 15.287], [-1.762, 11.971, 16.439], [-4.302, 8.97, 16.626], [-0.136, 9.189, 16.861], [-4.659, 11.877, 17.502], [-2.367, 6.833, 18.061], [-6.993, 8.71, 18.179], [-3.092, 3.188, 17.564], [-7.112, 5.622, 18.392], [0.999, 7.28, 19.18], [-4.713, 7.966, 20.084], [-1.032, 4.474, 19.668], [-4.448, 4.952, 19.653], [2.751, 9.859, 19.297], [-2.332, 9.909, 18.944], [-7.264, 9.196, 21.815], [-2.005, 5.144, 22.473], [-7.781, 6.095, 21.337], [-4.788, 2.294, 21.014], [-4.788, 11.102, 20.598], [-1.367, 7.746, 21.119], [-5.028, 5.475, 22.675], [-1.996, 2.148, 22.217], [-2.934, 11.932, 22.768], [1.442, 7.955, 22.513], [-3.889, 8.544, 22.953], [0.018, 5.486, 24.713]]}, "structure_relaxed_in_r2scan": {"lattice_angstrom": [[4.336, 8.672, 0.0], [-8.672, 4.336, 0.0], [-4.11, 1.886, 39.235]], "species": ["In", "In", "In", "In", "In", "In", "In", "In", "In", "In", "In", "In", "In", "In", "Sb", "Sb", "Sb", "Sb", "Sb", "Ga", "Ga", "Ga", "Ga", "Ga", "Sb", "Sb", "Sb", "Sb", "Sb", "Ga", "Ga", "Ga", "Ga", "Ga", "Sb", "Sb", "Sb", "Sb", "Sb", "Ga", "Ga", "Ga", "Ga", "Ga", "Sb", "Sb", "Sb", "Sb", "Sb", "Ga", "Ga", "Ga", "Ga", "Ga", "Sb", "Sb", "Sb", "Sb", "Sb", "Ga", "Ga", "Ga", "Ga", "Ga", "Sb", "Sb", "Sb", "Sb", "Sb", "Ga", "Ga", "Ga", "Ga", "Ga", "Sb", "Sb", "Sb", "Sb", "Sb", "Ga", "Ga", "Ga", "Ga", "Ga", "Sb", "Sb", "Sb", "Sb", "Sb", "In", "In", "In", "In", "In", "In", "Sb", "In", "In", "In", "In", "In", "In", "In", "In", "In", "In", "In", "In", "In", "In", "In", "In", "In", "In", "In", "In", "In", "In", "In", "In", "In", "In", "In", "In", "In", "In", "In"], "cartesian_positions_angstrom": [[2.948, 7.668, -15.333], [-2.567, 5.668, -14.715], [-1.374, 9.16, -14.499], [0.999, 3.878, -13.816], [-4.317, 3.326, -14.241], [-1.215, 1.786, -14.027], [-7.1, 4.792, -13.921], [-0.16, 6.724, -13.166], [-4.008, 10.685, -13.28], [-5.785, 6.518, -11.806], [2.289, 6.555, -11.687], [-2.816, 6.505, -11.711], [-2.822, 2.208, -11.672], [-1.527, 10.866, -11.68], [2.138, 8.731, -9.936], [-6.455, 4.398, -9.989], [-6.489, 8.637, -10.002], [-2.152, 8.667, -9.983], [-2.207, 4.356, -9.96], [-8.655, 4.38, -8.472], [0.006, 4.304, -8.479], [-4.337, 8.724, -8.448], [-0.016, 8.61, -8.408], [-4.337, 4.349, -8.392], [-0.006, 10.82, -6.898], [-4.33, 6.539, -6.895], [-4.336, 10.882, -6.912], [0.003, 2.176, -6.899], [0.003, 6.453, -6.895], [2.168, 6.504, -5.366], [-2.168, 2.168, -5.366], [-2.168, 6.504, -5.366], [-2.168, 10.84, -5.366], [-6.504, 6.504, -5.366], [2.168, 8.672, -3.833], [-2.168, 4.336, -3.833], [-2.168, 8.672, -3.833], [-6.504, 4.336, -3.833], [-6.504, 8.672, -3.833], [-4.336, 8.672, -2.3], [0.0, 0.0, -2.3], [0.0, 4.336, -2.3], [0.0, 8.672, -2.3], [-4.336, 4.336, -2.3], [-4.336, 10.84, -0.766], [0.0, 2.168, -0.766], [0.0, 6.504, -0.766], [0.0, 10.84, -0.766], [-4.336, 6.504, -0.766], [-2.168, 6.504, 0.766], [-2.168, 10.84, 0.766], [-6.504, 6.504, 0.766], [2.168, 6.504, 0.766], [-2.168, 2.168, 0.766], [-2.168, 8.672, 2.3], [-6.504, 4.336, 2.3], [-6.504, 8.672, 2.3], [2.168, 8.672, 2.3], [-2.168, 4.336, 2.3], [0.0, 4.336, 3.833], [0.0, 8.672, 3.833], [-4.336, 4.336, 3.833], [-4.336, 8.672, 3.833], [0.0, 0.0, 3.833], [0.0, 6.504, 5.366], [0.0, 10.84, 5.366], [-4.336, 6.504, 5.366], [-4.336, 10.84, 5.366], [0.0, 2.168, 5.366], [-6.504, 6.487, 6.907], [2.163, 6.499, 6.896], [-2.168, 2.175, 6.884], [-2.162, 6.506, 6.899], [-2.169, 10.843, 6.911], [2.142, 8.683, 8.402], [-6.509, 8.666, 8.428], [-2.123, 4.332, 8.417], [-2.18, 8.663, 8.443], [-6.505, 4.327, 8.458], [-0.007, 8.675, 9.97], [-4.273, 4.351, 9.939], [-4.393, 13.018, 9.952], [0.021, 4.298, 10.004], [-4.356, 8.67, 9.978], [-4.309, 2.193, 11.48], [0.063, 6.494, 11.492], [0.028, 2.119, 11.554], [-4.437, 6.49, 11.496], [-4.381, 10.856, 11.485], [-2.183, 11.486, 13.127], [-2.186, 6.677, 13.138], [-2.174, 2.107, 13.318], [-6.498, 5.71, 13.332], [2.181, 6.365, 13.358], [-6.771, 8.21, 14.902], [-2.13, 9.089, 14.707], [-2.237, 4.484, 15.019], [-0.341, 2.255, 16.159], [0.052, 6.164, 16.161], [-4.686, 5.978, 16.037], [2.272, 8.529, 15.243], [-1.695, 11.993, 16.415], [-4.3, 8.963, 16.589], [-0.149, 9.218, 16.894], [-4.625, 11.888, 17.475], [-2.334, 6.845, 18.114], [-6.963, 8.759, 18.16], [-3.026, 3.145, 17.564], [-7.097, 5.658, 18.408], [0.975, 7.301, 19.211], [-4.713, 7.926, 20.014], [-0.966, 4.427, 19.694], [-4.388, 4.924, 19.655], [2.807, 9.813, 19.349], [-2.398, 9.918, 18.93], [-7.246, 9.234, 21.924], [-2.009, 5.1, 22.499], [-7.769, 6.113, 21.371], [-4.827, 2.256, 21.05], [-4.791, 11.099, 20.655], [-1.406, 7.75, 21.178], [-5.018, 5.518, 22.664], [-2.002, 2.094, 22.292], [-2.943, 11.954, 22.823], [1.36, 7.951, 22.577], [-3.977, 8.593, 22.95], [-0.012, 5.563, 24.779]]}}, {"contact_face": "(211)", "contact_strains_percent": [4.6, -4.8], "area_angstrom2": 56.4, "formula": "Ga21In28Sb27", "electron_barrier_eV": 0.5, "hole_barrier_eV": 0.04, "interface_energy_J_per_m2": 0.26, "k_mesh": [6, 4, 1], "largest_force_eV_per_angstrom": 0.057, "relaxation_settled": true, "thickest_mixed_layer_angstrom": 1.9, "contact_atoms": 28, "contact_atoms_over_3.6_angstrom_from_the_semiconductors": 13, "structure_from_the_learned_potential": {"lattice_angstrom": [[4.336, 4.336, 0.0], [-8.672, 4.336, 0.0], [-3.809, 0.905, 39.179]], "species": ["In", "In", "In", "In", "In", "In", "Sb", "In", "In", "In", "In", "Sb", "Sb", "Sb", "Ga", "Ga", "Ga", "Sb", "Sb", "Sb", "Ga", "Ga", "Ga", "Sb", "Sb", "Sb", "Ga", "Ga", "Ga", "Sb", "Sb", "Sb", "Ga", "Ga", "Ga", "Sb", "Sb", "Sb", "Ga", "Ga", "Ga", "Sb", "Sb", "Sb", "Ga", "Ga", "Ga", "Sb", "Sb", "Sb", "Ga", "Ga", "Ga", "Sb", "Sb", "Sb", "In", "In", "In", "Sb", "Sb", "In", "In", "In", "In", "In", "In", "In", "In", "In", "In", "In", "In", "In", "In", "In"], "cartesian_positions_angstrom": [[-4.814, 6.425, -16.074], [1.032, 3.247, -16.135], [-1.81, 4.851, -15.611], [-2.051, 1.3, -14.529], [-4.551, 3.508, -14.157], [-7.673, 4.896, -14.274], [-4.063, 6.425, -13.235], [-0.164, 3.62, -13.206], [2.092, 2.136, -11.809], [-1.565, 6.459, -11.721], [-2.757, 2.202, -11.779], [2.16, 4.353, -10.02], [-6.488, 4.324, -9.979], [-2.168, 4.32, -9.945], [0.026, 4.294, -8.448], [-4.339, 8.677, -8.473], [-4.35, 4.389, -8.425], [-4.34, 6.536, -6.89], [0.005, 2.153, -6.895], [-0.001, 6.503, -6.923], [-2.168, 2.168, -5.366], [-2.168, 6.504, -5.366], [2.168, 2.168, -5.366], [-2.168, 4.336, -3.833], [-6.504, 4.336, -3.833], [2.168, 4.336, -3.833], [4.336, 4.336, -2.3], [0.0, 4.336, -2.3], [-4.336, 4.336, -2.3], [0.0, 2.168, -0.766], [0.0, 6.504, -0.766], [-4.336, 6.504, -0.766], [-2.168, 6.504, 0.766], [2.168, 2.168, 0.766], [-2.168, 2.168, 0.766], [-6.504, 4.336, 2.3], [2.168, 4.336, 2.3], [-2.168, 4.336, 2.3], [0.0, 4.336, 3.833], [-4.336, 4.336, 3.833], [0.0, 0.0, 3.833], [0.0, 6.504, 5.366], [-4.336, 6.504, 5.366], [0.0, 2.168, 5.366], [2.173, 2.164, 6.899], [-2.17, 2.174, 6.902], [-2.172, 6.501, 6.912], [2.177, 4.334, 8.424], [-6.506, 4.342, 8.443], [-2.179, 4.33, 8.451], [0.016, 4.312, 9.958], [-0.002, 0.025, 9.985], [-4.355, 4.322, 10.008], [0.038, 6.447, 11.5], [-4.345, 6.527, 11.488], [-0.047, 2.192, 11.545], [-2.159, 6.298, 13.243], [2.157, 2.205, 13.272], [-2.192, 2.358, 13.367], [-5.985, 4.279, 14.895], [2.322, 4.404, 15.112], [-2.943, 4.377, 15.291], [-4.012, 7.088, 16.211], [-0.179, 4.517, 16.71], [-0.624, 1.61, 17.476], [-3.634, 3.205, 17.87], [-6.332, 5.116, 17.771], [-4.581, 7.562, 19.244], [1.41, 4.673, 19.364], [-1.826, 6.195, 19.033], [-4.598, 4.618, 20.581], [1.208, 1.65, 20.639], [-1.55, 3.244, 20.192], [-0.005, 5.91, 21.827], [-2.915, 7.41, 22.022], [2.905, 4.463, 22.31]]}, "structure_relaxed_in_r2scan": {"lattice_angstrom": [[4.336, 4.336, 0.0], [-8.672, 4.336, 0.0], [-3.881, 1.218, 39.241]], "species": ["In", "In", "In", "In", "In", "In", "Sb", "In", "In", "In", "In", "Sb", "Sb", "Sb", "Ga", "Ga", "Ga", "Sb", "Sb", "Sb", "Ga", "Ga", "Ga", "Sb", "Sb", "Sb", "Ga", "Ga", "Ga", "Sb", "Sb", "Sb", "Ga", "Ga", "Ga", "Sb", "Sb", "Sb", "Ga", "Ga", "Ga", "Sb", "Sb", "Sb", "Ga", "Ga", "Ga", "Sb", "Sb", "Sb", "Ga", "Ga", "Ga", "Sb", "Sb", "Sb", "In", "In", "In", "Sb", "Sb", "In", "In", "In", "In", "In", "In", "In", "In", "In", "In", "In", "In", "In", "In", "In"], "cartesian_positions_angstrom": [[-5.059, 6.474, -16.003], [0.859, 3.271, -16.229], [-1.908, 4.772, -15.558], [-2.0, 1.4, -14.681], [-4.548, 3.585, -14.054], [-7.622, 4.973, -14.311], [-4.014, 6.544, -13.24], [-0.129, 3.643, -13.186], [2.124, 2.148, -11.787], [-1.504, 6.457, -11.676], [-2.685, 2.184, -11.79], [2.161, 4.352, -9.996], [-6.484, 4.313, -9.973], [-2.171, 4.308, -9.945], [0.014, 4.288, -8.434], [-4.333, 8.67, -8.459], [-4.349, 4.389, -8.414], [-4.34, 6.53, -6.881], [0.007, 2.147, -6.889], [-0.001, 6.5, -6.92], [-2.168, 2.168, -5.366], [-2.168, 6.504, -5.366], [2.168, 2.168, -5.366], [-2.168, 4.336, -3.833], [-6.504, 4.336, -3.833], [2.168, 4.336, -3.833], [4.336, 4.336, -2.3], [0.0, 4.336, -2.3], [-4.336, 4.336, -2.3], [0.0, 2.168, -0.766], [0.0, 6.504, -0.766], [-4.336, 6.504, -0.766], [-2.168, 6.504, 0.766], [2.168, 2.168, 0.766], [-2.168, 2.168, 0.766], [-6.504, 4.336, 2.3], [2.168, 4.336, 2.3], [-2.168, 4.336, 2.3], [0.0, 4.336, 3.833], [-4.336, 4.336, 3.833], [0.0, 0.0, 3.833], [0.0, 6.504, 5.366], [-4.336, 6.504, 5.366], [0.0, 2.168, 5.366], [2.174, 2.166, 6.895], [-2.171, 2.177, 6.897], [-2.172, 6.501, 6.91], [2.179, 4.34, 8.419], [-6.502, 4.344, 8.441], [-2.173, 4.328, 8.451], [0.023, 4.312, 9.953], [0.002, 0.036, 9.972], [-4.348, 4.322, 9.998], [0.049, 6.45, 11.497], [-4.332, 6.534, 11.471], [-0.026, 2.192, 11.547], [-2.153, 6.37, 13.238], [2.186, 2.137, 13.27], [-2.174, 2.312, 13.366], [-5.873, 4.279, 14.975], [2.388, 4.361, 15.097], [-2.849, 4.37, 15.23], [-3.946, 7.006, 16.08], [-0.097, 4.342, 16.686], [-0.716, 1.507, 17.491], [-3.55, 2.985, 17.749], [-6.451, 5.278, 17.725], [-4.614, 7.455, 19.148], [1.404, 4.605, 19.39], [-1.835, 6.14, 18.864], [-4.788, 4.584, 20.404], [1.086, 1.743, 20.939], [-1.54, 3.372, 20.147], [0.153, 6.108, 21.742], [-3.068, 7.414, 21.893], [2.872, 4.555, 22.466]]}}, {"contact_face": "(001)", "contact_strains_percent": [-0.3, -0.3], "area_angstrom2": 94.0, "formula": "Ga40In46Sb45", "electron_barrier_eV": 0.51, "hole_barrier_eV": 0.03, "interface_energy_J_per_m2": 0.26, "k_mesh": [4, 4, 1], "largest_force_eV_per_angstrom": 0.05, "relaxation_settled": true, "thickest_mixed_layer_angstrom": 0.0, "contact_atoms": 46, "contact_atoms_over_3.6_angstrom_from_the_semiconductors": 36, "structure_from_the_learned_potential": {"lattice_angstrom": [[4.336, 8.672, 0.0], [-8.672, 4.336, 0.0], [1.019, -2.884, 40.195]], "species": ["In", "In", "In", "In", "In", "In", "In", "In", "In", "In", "In", "In", "In", "In", "Sb", "Sb", "Sb", "Sb", "Sb", "Ga", "Ga", "Ga", "Ga", "Ga", "Sb", "Sb", "Sb", "Sb", "Sb", "Ga", "Ga", "Ga", "Ga", "Ga", "Sb", "Sb", "Sb", "Sb", "Sb", "Ga", "Ga", "Ga", "Ga", "Ga", "Sb", "Sb", "Sb", "Sb", "Sb", "Ga", "Ga", "Ga", "Ga", "Ga", "Sb", "Sb", "Sb", "Sb", "Sb", "Ga", "Ga", "Ga", "Ga", "Ga", "Sb", "Sb", "Sb", "Sb", "Sb", "Ga", "Ga", "Ga", "Ga", "Ga", "Sb", "Sb", "Sb", "Sb", "Sb", "Ga", "Ga", "Ga", "Ga", "Ga", "Sb", "Sb", "Sb", "Sb", "Sb", "Ga", "Ga", "Ga", "Ga", "Ga", "Sb", "Sb", "Sb", "Sb", "Sb", "In", "In", "In", "In", "In", "In", "In", "In", "In", "In", "In", "In", "In", "In", "In", "In", "In", "In", "In", "In", "In", "In", "In", "In", "In", "In", "In", "In", "In", "In", "In", "In"], "cartesian_positions_angstrom": [[0.282, 3.165, -17.536], [-3.214, 9.769, -17.004], [-0.004, 10.756, -17.172], [2.849, 9.4, -17.545], [-5.341, 6.619, -17.164], [1.963, 6.273, -16.97], [-0.976, 7.686, -17.004], [-1.988, 4.936, -16.51], [-6.784, 3.994, -16.425], [-4.291, 4.383, -14.848], [0.847, 8.669, -14.819], [-5.022, 8.704, -14.9], [3.861, 8.654, -14.738], [0.601, 4.34, -14.771], [0.046, 10.824, -13.09], [-4.356, 6.58, -13.071], [0.022, 6.54, -13.063], [0.01, 2.183, -13.032], [-4.404, 10.782, -13.029], [-2.161, 10.807, -11.581], [-2.173, 6.548, -11.557], [-2.164, 2.233, -11.509], [-6.493, 6.461, -11.513], [2.137, 6.492, -11.468], [-2.161, 8.683, -9.977], [-2.167, 4.387, -9.975], [-6.497, 4.295, -9.991], [2.177, 8.7, -9.981], [-6.516, 8.643, -9.96], [-4.332, 13.005, -8.447], [0.014, 8.685, -8.444], [-4.34, 8.672, -8.443], [-0.003, 4.341, -8.428], [-4.338, 4.338, -8.445], [0.001, 10.846, -6.9], [-4.336, 6.504, -6.902], [-4.336, 10.84, -6.903], [-0.0, 2.165, -6.902], [0.002, 6.515, -6.901], [2.168, 6.504, -5.366], [-2.168, 2.168, -5.366], [-2.168, 6.504, -5.366], [-2.168, 10.84, -5.366], [-6.504, 6.504, -5.366], [2.168, 8.672, -3.833], [-2.168, 4.336, -3.833], [-2.168, 8.672, -3.833], [-6.504, 4.336, -3.833], [-6.504, 8.672, -3.833], [-4.336, 8.672, -2.3], [0.0, 0.0, -2.3], [0.0, 4.336, -2.3], [0.0, 8.672, -2.3], [-4.336, 4.336, -2.3], [-4.336, 10.84, -0.766], [0.0, 2.168, -0.766], [0.0, 6.504, -0.766], [0.0, 10.84, -0.766], [-4.336, 6.504, -0.766], [-2.168, 6.504, 0.766], [-2.168, 10.84, 0.766], [-6.504, 6.504, 0.766], [2.168, 6.504, 0.766], [-2.168, 2.168, 0.766], [-2.168, 8.672, 2.3], [-6.504, 4.336, 2.3], [-6.504, 8.672, 2.3], [2.168, 8.672, 2.3], [-2.168, 4.336, 2.3], [0.0, 4.336, 3.833], [0.0, 8.672, 3.833], [-4.336, 4.336, 3.833], [-4.336, 8.672, 3.833], [0.0, 0.0, 3.833], [0.0, 6.504, 5.366], [0.0, 10.84, 5.366], [-4.336, 6.504, 5.366], [-4.336, 10.84, 5.366], [0.0, 2.168, 5.366], [-6.5, 6.49, 6.905], [2.166, 6.499, 6.905], [-2.17, 2.173, 6.899], [-2.169, 6.506, 6.909], [-2.17, 10.836, 6.91], [-6.468, 4.329, 8.443], [2.123, 8.677, 8.414], [-2.127, 4.339, 8.445], [-2.214, 8.666, 8.457], [-6.501, 8.659, 8.446], [-8.692, 4.366, 9.895], [-0.051, 8.661, 9.983], [-4.271, 4.337, 9.997], [0.033, 4.342, 10.025], [-4.373, 8.657, 10.046], [0.042, 10.823, 11.515], [0.001, 2.125, 11.504], [-4.406, 10.919, 11.463], [0.039, 6.524, 11.548], [-4.336, 6.47, 11.588], [-2.144, 1.569, 13.294], [-2.194, 11.265, 13.149], [2.189, 7.156, 13.33], [-6.533, 5.694, 13.234], [-2.123, 6.416, 13.376], [-2.58, 9.005, 14.922], [-1.743, 4.115, 15.097], [0.964, 2.877, 15.518], [-0.696, 0.209, 15.706], [-5.716, 9.477, 15.312], [-4.32, 6.537, 15.748], [0.069, 7.539, 15.578], [-5.893, 3.897, 15.766], [-3.632, 1.918, 16.05], [-2.494, 5.865, 18.061], [0.579, 5.386, 17.648], [-5.32, 8.255, 18.284], [-4.462, 3.318, 18.735], [-1.233, 2.771, 18.061], [-6.974, 5.592, 18.07], [-1.612, 9.047, 17.971], [1.724, 8.418, 18.23], [-3.873, 10.91, 17.299], [-5.304, 5.737, 20.638], [-2.262, 4.58, 20.896], [0.365, 2.686, 20.78], [-6.09, 2.009, 20.88], [-2.641, 1.365, 20.932], [-0.01, -0.609, 19.893], [-3.643, 8.332, 20.845], [-0.593, 7.35, 20.303], [1.861, 5.469, 20.564]]}, "structure_relaxed_in_r2scan": {"lattice_angstrom": [[4.336, 8.672, 0.0], [-8.672, 4.336, 0.0], [1.278, -2.958, 40.378]], "species": ["In", "In", "In", "In", "In", "In", "In", "In", "In", "In", "In", "In", "In", "In", "Sb", "Sb", "Sb", "Sb", "Sb", "Ga", "Ga", "Ga", "Ga", "Ga", "Sb", "Sb", "Sb", "Sb", "Sb", "Ga", "Ga", "Ga", "Ga", "Ga", "Sb", "Sb", "Sb", "Sb", "Sb", "Ga", "Ga", "Ga", "Ga", "Ga", "Sb", "Sb", "Sb", "Sb", "Sb", "Ga", "Ga", "Ga", "Ga", "Ga", "Sb", "Sb", "Sb", "Sb", "Sb", "Ga", "Ga", "Ga", "Ga", "Ga", "Sb", "Sb", "Sb", "Sb", "Sb", "Ga", "Ga", "Ga", "Ga", "Ga", "Sb", "Sb", "Sb", "Sb", "Sb", "Ga", "Ga", "Ga", "Ga", "Ga", "Sb", "Sb", "Sb", "Sb", "Sb", "Ga", "Ga", "Ga", "Ga", "Ga", "Sb", "Sb", "Sb", "Sb", "Sb", "In", "In", "In", "In", "In", "In", "In", "In", "In", "In", "In", "In", "In", "In", "In", "In", "In", "In", "In", "In", "In", "In", "In", "In", "In", "In", "In", "In", "In", "In", "In", "In"], "cartesian_positions_angstrom": [[0.292, 3.148, -17.468], [-3.278, 9.728, -17.074], [-0.103, 10.716, -17.292], [2.756, 9.414, -17.525], [-5.293, 6.601, -17.085], [1.934, 6.234, -16.929], [-1.003, 7.685, -17.037], [-2.071, 4.91, -16.55], [-6.872, 3.976, -16.434], [-4.39, 4.393, -14.836], [0.853, 8.691, -14.82], [-5.023, 8.716, -14.83], [3.836, 8.679, -14.699], [0.585, 4.329, -14.733], [0.054, 10.835, -13.093], [-4.342, 6.58, -13.046], [0.026, 6.563, -13.072], [0.026, 2.175, -12.986], [-4.363, 10.805, -13.012], [-2.139, 10.802, -11.556], [-2.156, 6.541, -11.535], [-2.165, 2.242, -11.495], [-6.473, 6.452, -11.477], [2.153, 6.482, -11.47], [-2.145, 8.678, -9.967], [-2.161, 4.385, -9.959], [-6.486, 4.286, -9.974], [2.176, 8.697, -9.988], [-6.505, 8.644, -9.952], [-4.333, 13.0, -8.448], [0.024, 8.681, -8.436], [-4.329, 8.674, -8.438], [0.005, 4.336, -8.422], [-4.331, 4.34, -8.43], [0.006, 10.844, -6.897], [-4.335, 6.508, -6.899], [-4.334, 10.84, -6.902], [0.0, 2.16, -6.902], [0.004, 6.51, -6.898], [2.168, 6.504, -5.366], [-2.168, 2.168, -5.366], [-2.168, 6.504, -5.366], [-2.168, 10.84, -5.366], [-6.504, 6.504, -5.366], [2.168, 8.672, -3.833], [-2.168, 4.336, -3.833], [-2.168, 8.672, -3.833], [-6.504, 4.336, -3.833], [-6.504, 8.672, -3.833], [-4.336, 8.672, -2.3], [0.0, 0.0, -2.3], [0.0, 4.336, -2.3], [0.0, 8.672, -2.3], [-4.336, 4.336, -2.3], [-4.336, 10.84, -0.766], [0.0, 2.168, -0.766], [0.0, 6.504, -0.766], [0.0, 10.84, -0.766], [-4.336, 6.504, -0.766], [-2.168, 6.504, 0.766], [-2.168, 10.84, 0.766], [-6.504, 6.504, 0.766], [2.168, 6.504, 0.766], [-2.168, 2.168, 0.766], [-2.168, 8.672, 2.3], [-6.504, 4.336, 2.3], [-6.504, 8.672, 2.3], [2.168, 8.672, 2.3], [-2.168, 4.336, 2.3], [0.0, 4.336, 3.833], [0.0, 8.672, 3.833], [-4.336, 4.336, 3.833], [-4.336, 8.672, 3.833], [0.0, 0.0, 3.833], [0.0, 6.504, 5.366], [0.0, 10.84, 5.366], [-4.336, 6.504, 5.366], [-4.336, 10.84, 5.366], [0.0, 2.168, 5.366], [-6.5, 6.494, 6.899], [2.165, 6.498, 6.897], [-2.172, 2.166, 6.889], [-2.169, 6.508, 6.895], [-2.174, 10.845, 6.9], [-6.488, 4.335, 8.437], [2.113, 8.671, 8.408], [-2.137, 4.336, 8.417], [-2.237, 8.67, 8.431], [-6.518, 8.662, 8.436], [-8.709, 4.379, 9.898], [-0.079, 8.65, 9.939], [-4.28, 4.355, 9.952], [0.007, 4.328, 9.999], [-4.389, 8.669, 10.016], [0.007, 10.826, 11.446], [-0.028, 2.138, 11.527], [-4.417, 10.917, 11.454], [0.0, 6.516, 11.51], [-4.36, 6.472, 11.542], [-2.229, 1.547, 13.249], [-2.189, 11.27, 13.117], [2.141, 7.127, 13.274], [-6.531, 5.713, 13.209], [-2.161, 6.445, 13.34], [-2.608, 9.032, 14.923], [-1.718, 4.132, 15.131], [0.994, 2.887, 15.522], [-0.757, 0.239, 15.625], [-5.73, 9.454, 15.249], [-4.243, 6.448, 15.715], [0.05, 7.522, 15.568], [-5.997, 3.931, 15.754], [-3.674, 1.906, 16.02], [-2.309, 5.903, 18.013], [0.815, 5.407, 17.674], [-5.13, 8.204, 18.358], [-4.517, 3.425, 18.744], [-1.257, 2.861, 18.122], [-7.019, 5.693, 18.157], [-1.626, 9.106, 18.006], [1.82, 8.501, 18.237], [-3.957, 10.926, 17.277], [-5.329, 5.79, 20.743], [-2.275, 4.672, 20.886], [0.283, 2.591, 20.906], [-6.026, 2.074, 21.034], [-2.753, 1.396, 21.046], [0.048, -0.624, 19.979], [-3.45, 8.261, 20.962], [-0.393, 7.312, 20.218], [1.964, 5.303, 20.647]]}}, {"contact_face": "(101)", "contact_strains_percent": [2.9, -5.4], "area_angstrom2": 37.6, "formula": "Ga16In16Sb18", "electron_barrier_eV": 0.62, "hole_barrier_eV": -0.08, "interface_energy_J_per_m2": 0.35, "rough_electron_barriers_at_the_semiconductors_upper_and_lower_faces_from_the_field_in_its_middle_eV": [0.71, 0.53], "k_mesh": [4, 4, 1], "largest_force_eV_per_angstrom": 0.081, "relaxation_settled": true, "thickest_mixed_layer_angstrom": 0.0, "contact_atoms": 16, "contact_atoms_over_3.6_angstrom_from_the_semiconductors": 12, "structure_from_the_learned_potential": {"lattice_angstrom": [[4.336, 4.336, 0.0], [-4.336, 4.336, 0.0], [-2.097, 2.236, 38.527]], "species": ["In", "In", "In", "In", "In", "In", "Sb", "Sb", "Ga", "Ga", "Sb", "Sb", "Ga", "Ga", "Sb", "Sb", "Ga", "Ga", "Sb", "Sb", "Ga", "Ga", "Sb", "Sb", "Ga", "Ga", "Sb", "Sb", "Ga", "Ga", "Sb", "Sb", "Ga", "Ga", "Sb", "Sb", "Ga", "Ga", "Sb", "Sb", "In", "In", "In", "In", "In", "In", "In", "In", "In", "In"], "cartesian_positions_angstrom": [[0.748, 3.548, -17.108], [1.511, 7.162, -17.482], [3.536, 5.011, -17.128], [-1.429, 5.871, -17.494], [-3.618, 4.354, -14.746], [-0.697, 4.345, -14.736], [0.003, 2.174, -13.038], [0.005, 6.522, -13.075], [2.182, 2.246, -11.525], [2.16, 6.429, -11.524], [-2.164, 4.339, -10.034], [2.17, 4.338, -9.916], [-4.3, 4.341, -8.442], [-0.031, 4.337, -8.439], [0.001, 2.17, -6.9], [0.0, 6.507, -6.902], [-2.168, 2.168, -5.366], [2.168, 2.168, -5.366], [-2.168, 4.336, -3.833], [2.168, 4.336, -3.833], [0.0, 0.0, -2.3], [0.0, 4.336, -2.3], [0.0, 2.168, -0.766], [0.0, 6.504, -0.766], [-2.168, 2.168, 0.766], [2.168, 2.168, 0.766], [-2.168, 4.336, 2.3], [2.168, 4.336, 2.3], [0.0, 0.0, 3.833], [0.0, 4.336, 3.833], [0.0, 2.168, 5.366], [0.0, 6.504, 5.366], [-2.167, 2.199, 6.908], [2.166, 2.133, 6.906], [2.167, 4.332, 8.382], [-2.168, 4.335, 8.498], [4.259, 4.321, 9.989], [0.076, 4.342, 9.991], [-0.006, 6.5, 11.537], [-0.002, 2.162, 11.501], [-2.175, 5.782, 13.197], [-2.169, 2.862, 13.208], [-0.707, 4.917, 15.945], [2.935, 5.69, 15.549], [0.602, 7.856, 15.952], [1.464, 2.902, 15.613], [0.372, 1.96, 18.325], [1.952, 4.746, 18.271], [-1.941, 3.981, 18.679], [-0.386, 6.742, 18.704]]}, "structure_relaxed_in_r2scan": {"lattice_angstrom": [[4.336, 4.336, 0.0], [-4.336, 4.336, 0.0], [-1.814, 0.683, 38.777]], "species": ["In", "In", "In", "In", "In", "In", "Sb", "Sb", "Ga", "Ga", "Sb", "Sb", "Ga", "Ga", "Sb", "Sb", "Ga", "Ga", "Sb", "Sb", "Ga", "Ga", "Sb", "Sb", "Ga", "Ga", "Sb", "Sb", "Ga", "Ga", "Sb", "Sb", "Ga", "Ga", "Sb", "Sb", "Ga", "Ga", "Sb", "Sb", "In", "In", "In", "In", "In", "In", "In", "In", "In", "In"], "cartesian_positions_angstrom": [[1.01, 4.472, -16.954], [2.436, 7.248, -17.055], [3.952, 4.44, -17.47], [-1.977, 6.021, -17.792], [-3.602, 4.224, -14.691], [-0.591, 4.227, -14.591], [-0.02, 2.017, -12.973], [-0.069, 6.453, -12.981], [2.123, 2.152, -11.426], [2.119, 6.337, -11.47], [-2.183, 4.246, -9.99], [2.136, 4.264, -9.861], [-4.322, 4.289, -8.416], [-0.053, 4.287, -8.399], [-0.003, 2.124, -6.886], [-0.005, 6.468, -6.888], [-2.168, 2.168, -5.366], [2.168, 2.168, -5.366], [-2.168, 4.336, -3.833], [2.168, 4.336, -3.833], [0.0, 0.0, -2.3], [0.0, 4.336, -2.3], [0.0, 2.168, -0.766], [0.0, 6.504, -0.766], [-2.168, 2.168, 0.766], [2.168, 2.168, 0.766], [-2.168, 4.336, 2.3], [2.168, 4.336, 2.3], [0.0, 0.0, 3.833], [0.0, 4.336, 3.833], [0.0, 2.168, 5.366], [0.0, 6.504, 5.366], [-2.163, 2.213, 6.887], [2.164, 2.152, 6.882], [2.176, 4.35, 8.338], [-2.163, 4.357, 8.455], [4.272, 4.339, 9.919], [0.079, 4.378, 9.918], [0.012, 6.531, 11.48], [-0.014, 2.196, 11.392], [-2.205, 5.89, 13.082], [-2.131, 3.041, 13.049], [-0.74, 4.724, 16.023], [2.781, 5.996, 15.537], [0.432, 7.868, 16.519], [1.874, 3.118, 15.463], [0.398, 2.05, 17.85], [1.652, 5.117, 18.194], [-1.9, 3.896, 19.173], [-1.055, 6.943, 19.273]]}}], "notes_on_the_results": {"notes": ["in cells 1, 2, 3 and 4 the two interfaces together are rich in the semiconductor's anions, as the search could choose among a face's endings and add atoms; a real contact with fewer to draw on could have another barrier", "at hole barriers under −0.07 eV the Fermi level is inside r²SCAN's own valence band, whose holes may hold the barrier up", "in 2 of its 4 cells the two crystals have mixed, so the interface isn't abrupt: the barrier there is that of the mixed layer found, and not of the contact's own crystal and face, and the interface energy includes the heat of that reaction, as far as this thin cell and short search let it go", "the search could add or remove atoms at the chemical potentials given, as if from a reservoir, and the interface energy includes what that gained; had the two crystals been their only source, with pure elements left over, the same cells would give 0.41 J/m², or less if those elements reacted in turn", "in cells 1 and 3 the thin contact has sheared, changed its structure or lost its order, as most atoms in its middle have left its crystal's sites, and the interface energy includes what that gained", "the learned potential has this contact's own cell up to 4% from r²SCAN's, so its choice of cells, and the strain energy that the interface energy rests on, are less sure", "the calculated gap is 0.2 to 0.4 eV narrower than the measured one"]}, "run_times": ["structure search with the learned potential PET-MAD, 5 runs (50 to 131 atoms): 303 to 783 s each on 16 vCPUs (AMD EPYC).", "r²SCAN relaxation in our DFT code, 4 runs (50 to 131 atoms): 85 to 295 s each on 16 vCPUs (AMD EPYC, Intel Xeon).", "r²SCAN single point in our DFT code (127 atoms): 616 s on 60 vCPUs (Intel Xeon).", "r²SCAN single point in our DFT code, 2 runs (50 to 76 atoms): 31 to 182 s each on 16 vCPUs (AMD EPYC, Intel Xeon).", "r²SCAN single point in our DFT code (131 atoms): 233 s on 60 vCPUs (Intel Xeon)."]}